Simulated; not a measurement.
{"formula": "Cu2HgI4", "space_group": "I-42m", "property": "spin–orbit splittings at the band edges", "method": {"name": "r²SCAN with spin–orbit coupling", "program": "dft", "known_error": "In our tests on 11 semiconductors with no atom heavier than tellurium, r²SCAN's split-off energies were typically 5% under the measured ones (in Carrier and Wei, arXiv:cond-mat/0403409), while its gaps are usually too narrow, and its spin splittings have had only one test against measurement (Sakano et al., arXiv:1205.3005)."}, "notes": ["The bands, and so the gap, were made self-consistent with spin–orbit coupling, with no atom moved.", "Coordinates of k are in the reciprocal axes of the conventional cell.", "The remaining notes are on the crystal's structure and ground state.", "r²SCAN binds monovalent Cu in halides too weakly against divalent Cu and the metal, by 0.3 to 0.5 eV for each Cu atom in our tests against measurement. So it makes the real CuCl, CuBr and CuI unstable, and halides with less Cu too stable.", "r²SCAN+rVV10 puts Cu's and Ag's filled d levels too high, so such a compound's gap is typically 1 to 2 eV too narrow, and can close.", "With spin–orbit coupling a gap in r²SCAN+rVV10 is usually too narrow, so it needn't be nearer the real one than the gap without."], "caution": "Some of these results are doubtful; see the notes after them.", "structure": {"cell": {"a": 6.03, "c": 12.348}, "sites": [["Cu", "4d", 0, 0.5, 0.25], ["Hg", "2a", 0, 0, 0], ["I", "8i", 0.2273, 0.2273, 0.3692]], "relaxed_in": "r²SCAN+rVV10", "starting_structure": "a measured one from the Crystallography Open Database"}, "values": {"r²SCAN_gap_without_the_coupling_eV": 0.9, "r²SCAN_gap_with_the_coupling_eV": 0.75, "valence_top_at": "near k = (0.01, 0, 0.01)", "conduction_bottom_at": "near k = (0.01, 0, 0.01)", "valence_split_off_energy_eV": 0.43, "valence_spin_splitting_meV": 3, "conduction_spin_splitting_meV": 6, "conduction_spin_splitting_coefficient_α_eV_Å": 0.27}, "measured": ["Measured on Cu2HgI4 (I-42m): band gap 1.96 eV (film, optical measurement)."], "ground_state": {"method": "r²SCAN+rVV10", "program": "dft", "energy_above_hull_meV_per_atom": 5, "magnetic_order": "none"}, "notes_on_the_results": {"notes": ["r²SCAN's gap with the coupling, 0.75 eV, is well under HSE06's with spin–orbit coupling, 1.53, which can make the spin splittings many times too large.", "Without the coupling, the valence edge at Γ has three levels within 8.8 meV. With it, the second pair of levels there lies 1.1 meV lower than the first, and the third 431 meV lower. That fits one threefold level which the crystal field has split, with a split-off energy of 430 meV, though the levels' orbitals weren't examined.", "Without the coupling, the conduction edge isn't a threefold level that lies clear of the other bands, so it gets no split-off energy.", "Spins at the valence edge: the band's two branches lie 3.2 meV apart. The edge lies 0.019 Å⁻¹ from Γ, where time reversal makes them meet, and under 1 meV higher than the band there. At Γ the level is fourfold, or nearly, so no one linear coefficient describes it. In the directions that were tried, a step of 0.004 Å⁻¹ parts the two levels nearest the gap as an α of up to 0.05 eV Å would, which doesn't count.", "Spins at the conduction edge: the band's two branches lie 5.9 meV apart. The edge lies 0.012 Å⁻¹ from Γ, where time reversal makes them meet, and under 1 meV lower than the band there. Near Γ they part by 2αk, with a linear coefficient α of 0.27 eV Å across [0 0 1] and next to nothing along it. The spins turn the opposite way to k as k goes round the point, in Dresselhaus's pattern. Their component along any one axis makes up at most 50% of their squared length, with each direction of k weighted by its splitting squared. Rashba's pattern makes up 0% of the spins' squared length, with the same weights."]}, "run_times": {"this_property": ["r²SCAN single point, 2 runs (7 atoms): 10 s (75 k-points) and 16 s (200 k-points) on 4 vCPUs (AMD EPYC).", "r²SCAN single point with band energies, 2 runs (7 atoms, 5×5×5 k-mesh): 14 s (bands at 3 k-points) and 29 s (bands at 70 k-points) on 4 vCPUs (AMD EPYC).", "r²SCAN+SOC single point with band energies (7 atoms, 75 k-points, with a search for the band edges over many further k-points): 27 s on 16 vCPUs (AMD EPYC).", "Together these used 12 vCPU-minutes."]}}